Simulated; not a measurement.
{"formula": "Dy3GaO6", "space_group": "Cmc2_1", "property": "refractive index and optical absorption", "method": {"name": "r²SCAN by independent particles, moved to HSE06's gap, without excitons, local fields, phonons or spin–orbit coupling", "program": "our DFT code"}, "notes": ["The 4f electrons of Dy are held in the core, so every transition from or to them is missing, and the real crystal can absorb light below these onsets.", "The remaining notes are on the crystal's structure and ground state.", "Dy is calculated as trivalent, with its 4f electrons held in the core, so their moment and levels are left out. Its PAW file is pslibrary's, regenerated with an added f projector that was set by agreement with VASP.", "The gap in r²SCAN is usually too narrow, but the 4f levels that are left out, above all Pr's and Tb's, can really lie inside a wide gap, and make the real one narrower still."], "values": {"refractive_index_at_long_wavelengths": 1.92, "electronic_permittivity": 3.67, "refractive_index_at_589_nm": 1.94, "refractive_index_at_589_nm_by_polarisation": {"along a": 1.94, "along b": 1.93, "along c": 1.96}, "birefringence_at_long_wavelengths": 0.031, "birefringence_at_589_nm": 0.033, "abbe_number": 47, "onset_of_direct_absorption_at_1_per_μm_eV": 5.56, "onset_above_band_gap_eV": 0.24, "onset_of_direct_absorption_at_10_per_μm_eV": 6.24, "direct_absorption_at_589_nm_per_μm": 0, "efficiency_of_an_ideal_solar_cell_0.5_μm_thick_by_direct_absorption_percent": 0.0}, "structure": {"cell": {"a": 8.828, "b": 11.065, "c": 5.399}, "sites": [["Dy", "4a", 0, 0.1023, 0], ["Dy", "8b", 0.1929, 0.3948, 0.0479], ["Ga", "4a", 0, 0.3069, 0.5787], ["O", "4a", 0, 0.284, 0.2423], ["O", "4a", 0, 0.4611, 0.7208], ["O", "8b", 0.1603, 0.0163, 0.2748], ["O", "8b", 0.158, 0.2365, 0.7567]], "relaxed_in": "r²SCAN", "starting_structure": "a measured one from the Crystallography Open Database"}, "ground_state": {"method": "r²SCAN", "program": "our DFT code", "energy_above_hull_meV_per_atom": 0, "magnetic_order_without_4f_moments": "none"}, "notes_on_the_results": {"notes": ["Every transition is moved up by 1.02 eV, which makes the least direct gap 5.47 eV, as in HSE06. The band gap in HSE06 is 5.33 eV, and without phonons nothing is absorbed between the two.", "The transition across r²SCAN's least direct gap, at Γ, is allowed: its Kane energy 2|p|²/m is 1.14 eV, as a mean over polarisations (0.00 along a, 0.00 along b and 3.4 along c).", "Some polarisation reaches 1 per μm at 5.50 eV, and at 5.68 eV all of them do, a spread of 0.18 eV. By axis, it is first reached at 5.60 eV along a, 5.68 eV along b and 5.50 eV along c.", "Up to 12 eV, the mean ε₂, smoothed, has a peak of 5.5 at 10.8 eV.", "The onsets share the error of HSE06's gap. In our tests on crystals other than halides to which it gave 4 to 6 eV, HSE06 missed 14 measured band gaps by 0.4 eV on average, nearly always too narrow, and 28 edges of absorption by as much, either way."], "on_the_method": {"known_error": "We have no test with 4f electrons held in the core, and in our tests on 54 other crystals with direct gaps over 1.2 eV, it missed the refractive index measured below the gap by 3% on average."}}, "run_times": {"this_property": ["Our DFT code, HSE06 single point with band energies (20 atoms, 36 k-points, bands at 4 k-points): 1.8 min on 16 vCPUs (AMD EPYC).", "Our DFT code, r²SCAN single point with independent-particle optics, 2 runs (20 atoms, 72 k-points): 32 s (1 k-point for the optics, 64 empty bands) and 8.0 min (88 empty bands) on 4 vCPUs.", "Together these used 64 vCPU-minutes."]}}